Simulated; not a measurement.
{"formula": "ScCu4Zn4", "space_group": "I4/mmm", "property": "relaxed structure and formation energy", "method": {"name": "r²SCAN", "program": "dft", "known_error": "On alloys and other crystals with few anions or none in our tests, it missed measured formation enthalpies by 0.05 eV per atom and volumes by 1.5% on average. Its competing phases and elements may have used any of our builds. Put on one zero, their energies agreed within 0.13 meV per atom in nine of ten, but about one magnetic run in fifty ended in another state."}, "notes": ["A learned potential took the relaxation's first steps, and DFT finished it. No distortion of lower symmetry was looked for, except any that an order of spins or orbitals brings, so the crystal may be unstable against one.", "The hull is built from a list of measured and predicted phases of these elements, in the same method. Most of those were relaxed by a learned potential and then loosely by DFT, which in a few left the potential's cell as it was.", "In our tests the cohesive energies of 22 transition metals missed by 0.4 eV per atom on average, and a compound carries its elements' errors in proportion.", "The states at the Fermi level are averaged over about 0.1 eV.", "The formation energy is relative to hcp Sc (ferromagnetic in r²SCAN, unlike the real metal; the moments lower that metal by about 40 meV per Sc atom), fcc Cu and hcp Zn.", "Our list of phases has no other structure of this formula, so none was compared."], "structure": {"cell": {"a": 8.469, "c": 3.432}, "sites": [["Sc", "2a", 0, 0, 0], ["Cu", "8h", 0.3257, 0.3257, 0], ["Zn", "8i", 0.33, 0, 0]], "relaxed_in": "r²SCAN", "before_relaxation": {"source": "a calculated one from the Alexandria database", "space_group": "I4/mmm", "cell": {"a": 8.605, "c": 3.473}, "sites": [["Sc", "2a", 0, 0, 0], ["Cu", "8h", 0.3262, 0.3262, 0], ["Zn", "8i", 0.328, 0, 0]]}}, "values": {"formation_energy_eV_per_atom": -0.106, "energy_above_hull_meV_per_atom": 110, "cohesive_energy_eV_per_atom": 2.94, "band_gap_eV": 0.0, "states_at_fermi_level_per_eV_per_atom": 0.35, "unenhanced_sommerfeld_coefficient_mJ_per_K2_per_mol_of_atoms": 0.82, "density_g_per_cm3": 7.56, "volume_Å3_per_atom": 13.68, "magnetic_order": "none", "dimensions_of_bonding": 3, "is_polar": false, "nearest_neighbours_Å": {"Cu–Cu": 2.5, "Cu–Zn": 2.62, "Sc–Cu": 2.7}, "neighbours": {"Sc": "8 Cu at 2.70 Å, 4 Zn at 2.80 Å and 2 Sc at 3.43 Å", "Cu": "4 Cu (2 at 2.50 and 2 at 2.95 Å), 6 Zn (4 at 2.62 and 2 at 2.76 Å) and 2 Sc at 2.70 Å [cuboctahedron]", "Zn": "6 Cu (4 at 2.62 and 2 at 2.76 Å), 5 Zn (4 at 2.66 and 1 at 2.88 Å) and 1 Sc at 2.80 Å [cuboctahedron]"}, "lowest_mixture_of_other_formulas": [{"formula": "Sc2Cu7Zn3", "space_group": "Cm", "share_of_atoms": 0.435, "formation_energy_eV_per_atom": -0.251, "structure_is_from": "our own calculations"}, {"formula": "Cu5Zn8", "space_group": "I-43m", "share_of_atoms": 0.378, "formation_energy_eV_per_atom": -0.126, "structure_is_from": "the Materials Project"}, {"formula": "Sc6Cu7Zn16", "space_group": "Fm-3m", "share_of_atoms": 0.186, "formation_energy_eV_per_atom": -0.318, "structure_is_by_analogy": true}], "energy_above_that_mixture_meV_per_atom": 110}, "notes_on_the_results": {"notes": ["No lower state came from starting with parallel or opposed spins."]}, "run_times": {"relaxation_and_ground_state": ["The learned potential PET-MAD, first guess at the structure, which DFT may not use (9 atoms): 11 s on 4 vCPUs (AMD EPYC).", "r²SCAN single point, 8 runs: from 14 s (9 atoms, 360 k-points, light settings) to 55 s (18 atoms, 160 k-points, spin-polarised, light settings) on 4 vCPUs (Intel Xeon), summing to 3.4 min.", "r²SCAN single point, 2 runs (18 atoms, spin-polarised, light settings): 16 s (160 k-points) and 17 s (180 k-points) on 16 vCPUs.", "r²SCAN relaxation (9 atoms, 320 k-points, 10 steps): 55 s on 4 vCPUs (Intel Xeon).", "r²SCAN relaxation (9 atoms, 1,029 k-points, 8 steps): 17 s on 16 vCPUs (AMD EPYC).", "r²SCAN single point with band energies (9 atoms, 375 k-points, bands at 229 k-points): 9 s on 16 vCPUs (AMD EPYC).", "Together these used 34 vCPU-minutes."]}}